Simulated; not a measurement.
{"series": "Selective deposition: each precursor, with no inhibitor, on two surfaces. The first is Si(100)-(2×1), with one H on each dimer atom, and the second is amorphous Si₃N₄ with 4.3 NH₂ and 4.3 NH per nm²", "what_changes": "the precursor", "about": "These values are gathered from the members' own records, and the series may have further members that aren't given here. A pair of members is compared in the methods that have both. The methods disagree on it if two put it in opposite orders, each by more than any stated margin, and it's otherwise too close to tell if one is within that margin. Signs are counted likewise. A percentage is null where the mean size is within the margin. Agreement between methods doesn't show that they're right.", "quantities": [{"quantity": "log₁₀ of the precursor's uptake on the first surface over that on the second, at 250 °C", "methods_and_checks": ["Plane-wave PAW DFT, on periodic slabs. Learned potentials quenched any glass and proposed the poses and paths, and r²SCAN+rVV10 refined the lowest, so it gives the structures, bond lengths and charges. The other functionals' energies are single points on those structures, with hybrids only where the slab has a gap. A lower pose or path may exist, and only a few sorts of first reaction were searched. Rates are by transition-state theory, with the precursor at 10 Pa, and some vibrations only estimated. They can't exceed the collisions, so methods that reach that limit agree whatever their barriers. The precursor's uptake is how often an empty site gains it for at least a second. Where the bound molecule stays that long, every collision is assumed to count, less any that a calculated saddle before that state turns back. Otherwise it's the collisions times the chance of its likeliest reaction that leaves its central atom there. It has a range where a product can fall back or carry that atom off, or where the whole molecule, if it ignored its neighbours, would fill most sites but leaves within a second, as the further step that uses that state up takes a second or no time. Where r²SCAN+rVV10 has a by-product leave within that second, its calculated exit is the further step, and gives no range. A method that gives a member such a range has no value for it, so the tallies leave it out, and can overstate the agreement. An H that splits off on a metal is assumed not to return. rev-vdW-DF2 and optB88-vdW are close kin, so their agreement shows little. A star marks what is bound to the surface, and ·H a molecule or ligand that has taken up a hydrogen. This method's transition states missed our check against measurements: r²SCAN+rVV10 put 18 of 19, mostly of small molecules on silicon and metals, lower against the gas than experiments do, and was off by 0.38 eV on average (76% of their mean size, or 3.7 decades in a rate at 250 °C), and rev-vdW-DF2 by 0.30 eV (59%). A second check judged r²SCAN+rVV10's mean errors by pass marks that we fixed beforehand. Its measurements are mostly of small molecules, and its desorptions mostly of weakly bound ones, near 200 K. The 55 free-energy barriers to desorption from metals were 22% off, mostly too high, which passes, but is no better than guessing one value for all (rev-vdW-DF2 was 30% off, mostly too low, and misses). Without Au and Ag r²SCAN+rVV10's error is 32%, which would miss. The 31 on bare oxides and graphite were 18% off, which passes (rev-vdW-DF2 was 29% off, and misses). The 20 prefactors of desorption were 1.5 decades off, mostly too high, which only just passes, but is no better than guessing one value for all. The 16 free-energy barriers to a first reaction on metals were 26% off, mostly too low, which misses (rev-vdW-DF2 was 26% off, mostly too low, and misses). The 14 free-energy barriers to a layer's decomposition on metals were 51% off, mostly too high, which misses, and is no better than guessing one value for all (rev-vdW-DF2 was 50% off, and misses). The worst was four times too high, in a perfect layer that left its fragments no free site, and 3 more layers gave no value. The 10 chances that a precursor reacts at a collision were 4.2 decades off, too high in 8, which misses, and is no better than guessing one value for all (rev-vdW-DF2 was 4.0 decades off, too high in 8, and misses). About half of those references are our estimates from the dose that saturates a face, whereas the calculation is for its best site. The 12 chances that H₂ or CH₄ reacts at a collision with a metal were 1.6 decades off, too high in 12, which passes (rev-vdW-DF2 was 1.0 decades off, too high in 10, and passes). The 43 full layers' densities were 27% off, which misses. On metals the outcome was right for 42 of 43 molecules that react on heating, and 18 of 27 that leave whole, which misses. Another 5 of its slowest cases hadn't ended. No rate was checked for a precursor of Mo, Ru or Hf, on a native oxide, or for any precursor on a layer. Such calculations failed our test of whether they predict a measured selectivity. A kinetic rule, which we fixed beforehand, turned their energies into a call of growth on one surface, on the other, or with no selectivity. It was right for 22 of 50 published cases (44%), where always saying “no selectivity” is right for 25. Of the 25 selective cases it got 6 and had 3 backwards, and it called 9 of the other 25 selective. Where all the functionals agreed it was right for 19 of 38. On 24 further cases it got 11, as does that same guess. This tests the slabs, the energies and that rule together, and says nothing of any one energy's accuracy. The simpler comparisons of rates that are given here weren't tested themselves, and neither they nor the methods' agreement should be read as a forecast of whether or where a film grows. Each surface is one small, ideal patch, which is taken to stay as it is. A rate is that of the most reactive site that was found, however scarce, so a face with few such sites can seem as reactive as one with many. Steps, grain boundaries, dirt, later reactions, the precursor's decomposition in the gas and the growth of nuclei are left out, so a ratio of first steps' rates isn't a film's selectivity. Our H-terminated Si(100) is taken to keep all its H, but a dimer's loss of H₂ costs only 2.2 eV on average in r²SCAN+rVV10. So a hot face has some bare dimers, whose reactions are left out, and can outweigh those that are given."], "members": [{"member": "MoO₂(acac)₂ [bis(acetylacetonato)dioxomolybdenum]", "note": "By r²SCAN+rVV10, on H-terminated Si the precursor is taken up by reacting (MoO₂(acac)₂ → MoC₁₀H₁₄O₅* + O*), at about 10^-2 s⁻¹. On Si₃N₄ the precursor is taken up by reacting (N–H* + MoO₂(acac)₂ → N–MoO₂(acac)* + Hacac), at about 10^2 s⁻¹. On Si₃N₄ that reaction may have an easier way than the one that is given, so the rate may be too low. Its calculated uptake is at least tenfold faster on Si₃N₄ by all 4 methods. It's over 1 s⁻¹ on both by optB88-vdW. Its binding on H-terminated Si has these doubts. D3's coefficients for Mo switch near these structures, by a step of about 0.11 eV for each such atom, so HSE06-D3(BJ)'s values are less sure. Its binding on Si₃N₄ has these doubts. D3's coefficients for Mo switch near these structures, by a step of about 0.13 eV for each such atom, so HSE06-D3(BJ)'s values are less sure. Its reaction on Si₃N₄ has these doubts. Another proposed path, which might be lower, came to nothing in DFT.", "r²SCAN+rVV10": -3.4, "optB88-vdW": -2.8, "HSE06-D3(BJ)": -4.4}, {"member": "SiH₂I₂ [diiodosilane]", "note": "By r²SCAN+rVV10, on H-terminated Si the precursor is taken up by reacting (Si–H* + SiH₂I₂ → Si–SiH₂I* + HI), at under 10^-10 s⁻¹. On H-terminated Si part of that reaction's way has no calculated top, so the rate may be too high. On H-terminated Si that reaction may have an easier way than the one that is given, so the rate may be too low. On Si₃N₄ the precursor is taken up by reacting (N–H* + SiH₂I₂ → N–SiH₂I* + HI), at about 10^3 s⁻¹. Its calculated uptake is at least tenfold faster on Si₃N₄ by all 5 methods. Its reaction on H-terminated Si has these doubts. Its saddle is very loose, or another motion's. Its path passes through a neutral SiH₃I with no bond to the face, and then climbs 1.71 eV. That molecule may desorb first, so this rate is an upper limit. Its binding on Si₃N₄ has these doubts. The bound molecule has a bond far longer than in the gas (Si–I, by 21%), so it's only loosely called whole. Its reaction on Si₃N₄ has these doubts. At its path's end the HI has given its proton to another atom, so its desorption energy includes its forming again."}, {"member": "SiH₃(NSi₂H₆) [trisilylamine]", "note": "By r²SCAN+rVV10, on H-terminated Si the precursor is taken up by reacting (Si–H* + SiH₃(NSi₂H₆) → Si–SiH₃* + disilazane), at under 10^-10 s⁻¹. On Si₃N₄ the precursor is taken up by reacting (N–H* + SiH₃(NSi₂H₆) → N–SiH₂(NSi₂H₆)* + H₂), at about 10^-4 s⁻¹. On Si₃N₄ that reaction may have an easier way than the one that is given, so the rate may be too low. Its calculated uptake is at least tenfold faster on Si₃N₄ by all 5 methods. It's under 10^-4 s⁻¹ on both by rev-vdW-DF2 and ωB97M-V. Its reaction on Si₃N₄ has these doubts. Another proposed path, which might be lower, came to nothing in DFT. Its top has no imaginary vibration among the atoms that were moved, so it's very flat, or needs more of the face to move.", "r²SCAN+rVV10": -10.2, "rev-vdW-DF2": -8.1, "optB88-vdW": -9.1, "HSE06-D3(BJ)": -8.4, "ωB97M-V": -9.1}, {"member": "Si₂Cl₆ [hexachlorodisilane]", "note": "By r²SCAN+rVV10, on H-terminated Si the precursor is taken up by reacting (Si–H* + Si₂Cl₆ → Si–Si(SiCl₃)Cl₂* + HCl), at under 10^-10 s⁻¹. On Si₃N₄ the precursor is taken up by reacting (N–H* + Si₂Cl₆ → N–Si(SiCl₃)Cl₂* + HCl), at about 10^2 s⁻¹. On Si₃N₄ part of that reaction's way has no calculated top, so the rate may be too high. Its calculated uptake is at least tenfold faster on Si₃N₄ by all 5 methods. Its binding on Si₃N₄ has these doubts. One of the face's protons moved to, or well towards, another atom under the bound molecule. The binding includes that, and no barrier to it was searched for. Its reaction on Si₃N₄ has these doubts. At its path's end the HCl has given its proton to another atom, so its desorption energy includes its forming again."}], "agreement": {"margin": 1.0, "all methods": {"on_each_member's_sign": {"agree": 2, "disagree": 0}, "on_each_pair's_order": {"agree": 1, "disagree": 0}}, "optB88-vdW against r²SCAN+rVV10": {"on_each_member's_sign": {"agree": 2, "disagree": 0}, "on_each_pair's_order": {"agree": 1, "disagree": 0}, "mean_difference": 0.85, "mean_absolute_difference_as_percent_of_the_mean_size": 12.5, "mean_absolute_difference_in_changes_between_members_as_percent_of_their_mean_size": 7.4}, "HSE06-D3(BJ) against r²SCAN+rVV10": {"on_each_member's_sign": {"agree": 2, "disagree": 0}, "on_each_pair's_order": {"agree": 1, "disagree": 0}, "mean_difference": 0.4, "mean_absolute_difference_as_percent_of_the_mean_size": 20.6, "mean_absolute_difference_in_changes_between_members_as_percent_of_their_mean_size": 41.2}}}, {"quantity": "the precursor's binding energy on the first clean surface less that on the second, in eV, which is negative where the first binds it more strongly", "methods_and_checks": ["Plane-wave PAW DFT, on periodic slabs. Learned potentials quenched any glass and proposed the poses and paths, and r²SCAN+rVV10 refined the lowest, so it gives the structures, bond lengths and charges. The other functionals' energies are single points on those structures, with hybrids only where the slab has a gap. A lower pose or path may exist, and only a few sorts of first reaction were searched. This method's transition states missed our check against measurements: r²SCAN+rVV10 put 18 of 19, mostly of small molecules on silicon and metals, lower against the gas than experiments do, and was off by 0.38 eV on average (76% of their mean size, or 3.7 decades in a rate at 250 °C), and rev-vdW-DF2 by 0.30 eV (59%). A second check judged r²SCAN+rVV10's mean errors by pass marks that we fixed beforehand. Its measurements are mostly of small molecules, and its desorptions mostly of weakly bound ones, near 200 K. The 55 free-energy barriers to desorption from metals were 22% off, mostly too high, which passes, but is no better than guessing one value for all (rev-vdW-DF2 was 30% off, mostly too low, and misses). Without Au and Ag r²SCAN+rVV10's error is 32%, which would miss. The 31 on bare oxides and graphite were 18% off, which passes (rev-vdW-DF2 was 29% off, and misses). The 20 prefactors of desorption were 1.5 decades off, mostly too high, which only just passes, but is no better than guessing one value for all. The 16 free-energy barriers to a first reaction on metals were 26% off, mostly too low, which misses (rev-vdW-DF2 was 26% off, mostly too low, and misses). The 14 free-energy barriers to a layer's decomposition on metals were 51% off, mostly too high, which misses, and is no better than guessing one value for all (rev-vdW-DF2 was 50% off, and misses). The worst was four times too high, in a perfect layer that left its fragments no free site, and 3 more layers gave no value. The 10 chances that a precursor reacts at a collision were 4.2 decades off, too high in 8, which misses, and is no better than guessing one value for all (rev-vdW-DF2 was 4.0 decades off, too high in 8, and misses). About half of those references are our estimates from the dose that saturates a face, whereas the calculation is for its best site. The 12 chances that H₂ or CH₄ reacts at a collision with a metal were 1.6 decades off, too high in 12, which passes (rev-vdW-DF2 was 1.0 decades off, too high in 10, and passes). The 43 full layers' densities were 27% off, which misses. On metals the outcome was right for 42 of 43 molecules that react on heating, and 18 of 27 that leave whole, which misses. Another 5 of its slowest cases hadn't ended. No rate was checked for a precursor of Mo, Ru or Hf, on a native oxide, or for any precursor on a layer. These are calculated steps on ideal slabs, and no forecast of whether or where a film grows, even where the methods agree. A rule that we built on such steps called 22 of 50 published cases of selective deposition rightly (44%), where always saying “no selectivity” gets 25. Our H-terminated Si(100) is taken to keep all its H, but a dimer's loss of H₂ costs only 2.2 eV on average in r²SCAN+rVV10. So a hot face has some bare dimers, whose reactions are left out, and can outweigh those that are given."], "members": [{"member": "MoO₂(acac)₂ [bis(acetylacetonato)dioxomolybdenum]", "note": "Its binding on H-terminated Si has these doubts. D3's coefficients for Mo switch near these structures, by a step of about 0.11 eV for each such atom, so HSE06-D3(BJ)'s values are less sure. Its binding on Si₃N₄ has these doubts. D3's coefficients for Mo switch near these structures, by a step of about 0.13 eV for each such atom, so HSE06-D3(BJ)'s values are less sure.", "r²SCAN+rVV10": 0.42, "rev-vdW-DF2": 0.26, "optB88-vdW": 0.35, "HSE06-D3(BJ)": 0.34}, {"member": "SiH₂I₂ [diiodosilane]", "note": "Its binding on Si₃N₄ has these doubts. The bound molecule has a bond far longer than in the gas (Si–I, by 21%), so it's only loosely called whole.", "r²SCAN+rVV10": 0.67, "rev-vdW-DF2": 0.54, "optB88-vdW": 0.55, "HSE06-D3(BJ)": 0.72, "ωB97M-V": 0.63}, {"member": "SiH₃(NSi₂H₆) [trisilylamine]", "r²SCAN+rVV10": 0.27, "rev-vdW-DF2": 0.2, "optB88-vdW": 0.23, "HSE06-D3(BJ)": 0.27, "ωB97M-V": 0.21}, {"member": "Si₂Cl₆ [hexachlorodisilane]", "note": "Its binding on Si₃N₄ has these doubts. One of the face's protons moved to, or well towards, another atom under the bound molecule. The binding includes that, and no barrier to it was searched for.", "r²SCAN+rVV10": 0.8, "rev-vdW-DF2": 0.69, "optB88-vdW": 0.71, "HSE06-D3(BJ)": 0.86, "ωB97M-V": 0.74}], "agreement": {"margin": 0.05, "all methods": {"on_each_member's_sign": {"agree": 4, "disagree": 0}, "on_each_pair's_order": {"agree": 6, "disagree": 0}}, "rev-vdW-DF2 against r²SCAN+rVV10": {"on_each_member's_sign": {"agree": 4, "disagree": 0}, "on_each_pair's_order": {"agree": 6, "disagree": 0}, "mean_difference": -0.118, "mean_absolute_difference_as_percent_of_the_mean_size": 21.8, "mean_absolute_difference_in_changes_between_members_as_percent_of_their_mean_size": 15.8}, "optB88-vdW against r²SCAN+rVV10": {"on_each_member's_sign": {"agree": 4, "disagree": 0}, "on_each_pair's_order": {"agree": 6, "disagree": 0}, "mean_difference": -0.08, "mean_absolute_difference_as_percent_of_the_mean_size": 14.8, "mean_absolute_difference_in_changes_between_members_as_percent_of_their_mean_size": 14.1}, "HSE06-D3(BJ) against r²SCAN+rVV10": {"on_each_member's_sign": {"agree": 4, "disagree": 0}, "on_each_pair's_order": {"agree": 6, "disagree": 0}, "mean_difference": 0.0075, "mean_absolute_difference_as_percent_of_the_mean_size": 8.8, "mean_absolute_difference_in_changes_between_members_as_percent_of_their_mean_size": 25.5}, "ωB97M-V against r²SCAN+rVV10": {"on_each_member's_sign": {"agree": 3, "disagree": 0}, "on_each_pair's_order": {"agree": 3, "disagree": 0}, "mean_difference": -0.0533, "mean_absolute_difference_as_percent_of_the_mean_size": 9.2, "mean_absolute_difference_in_changes_between_members_as_percent_of_their_mean_size": 3.8}}}]}